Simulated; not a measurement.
{"formula": "Li2SrCaSb2", "space_group": "P-3m1", "property": "effective masses", "method": {"name": "r²SCAN+rVV10 without spin–orbit coupling or phonons, as the bare bands' conductivity masses, averaged over each edge's carriers at 300 K", "program": "The DFT code and BoltzTraP2 26.3.1", "known_error": "In our tests against HSE06 with spin–orbit coupling, r²SCAN's mean masses were 8% off for the electrons of 12 semiconductors and 13% off for the holes of nine, which were mostly too light."}, "notes": ["A carrier's mass is the harmonic mean over directions.", "The distance to the next band is the least at one k-point, among the states within 0.1 eV of the edge.", "Spin–orbit coupling on its heavy atoms can change the masses markedly.", "The remaining notes are on the crystal's structure and ground state.", "Without spin–orbit coupling, a narrow gap in r²SCAN+rVV10 of a compound of Sb, Te, Hg or Tl can be too wide as well as too narrow.", "With spin–orbit coupling a gap in r²SCAN+rVV10 is usually too narrow, so it needn't be nearer the real one than the gap without."], "structure": {"cell": {"a": 4.745, "c": 7.973}, "sites": [["Li", "2d", "1/3", "2/3", 0.3038], ["Sr", "1a", 0, 0, 0], ["Ca", "1b", 0, 0, 0.5], ["Sb", "2d", "1/3", "2/3", 0.7334]], "relaxed_in": "r²SCAN+rVV10", "starting_structure": "a calculated one from the Alexandria database"}, "values": {"electron_mass_mₑ": 0.41, "electron_masses_by_direction_mₑ": {"in the ab plane": 0.32, "along c": 0.91}, "electron_density_of_states_mass_mₑ": 1.2, "effective_density_of_conduction_states_at_300_K_per_cm3": 3.3e+19, "conduction_bottom_at": "M", "distance_to_the_next_conduction_band_eV": 0.98, "hole_mass_mₑ": 0.24, "hole_masses_by_direction_mₑ": {"in the ab plane": 0.63, "along c": 0.11}, "hole_density_of_states_mass_mₑ": 0.33, "effective_density_of_valence_states_at_300_K_per_cm3": 4.7e+18, "valence_top_at": "Γ", "distance_to_the_next_valence_band_eV": 0.26}, "ground_state": {"method": "r²SCAN+rVV10", "program": "dft", "energy_above_hull_meV_per_atom": 12, "magnetic_order": "none"}, "run_times": {"this_property": ["r²SCAN+rVV10 single point with band energies (6 atoms, 196 k-points, bands at 54 k-points): 9 s on 4 vCPUs (Intel Xeon).", "r²SCAN+rVV10 single point with band energies, 5 runs (6 atoms, 196 k-points): from 5 s (bands at 258 k-points) to 10 s (bands at 320 k-points) on 16 vCPUs (Intel Xeon), summing to 33 s.", "BoltzTraP2, band interpolation and Boltzmann transport (6 atoms, 4 bands, 731 irreducible k-points): 33 s on 4 vCPUs (Intel Xeon).", "Together these used 12 vCPU-minutes."]}}